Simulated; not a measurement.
{"step": "N• + H₂ → N–H + H", "site": "a dangling bond on N, backed by two Si", "place": "2.4 Å into the amorphous Si₃N₄ from interface 2, the N face, (000-1), of Al₀.₂₅Ga₀.₇₅N under Si₃N₄", "stack": "Si₃N₄ on the polar faces of Al₀.₂₅Ga₀.₇₅N", "series": ["the step X• + H₂ → X–H + H (X is the site's own atom), at the dangling bonds in a stack of Si₃N₄ on the polar faces of Al₀.₂₅Ga₀.₇₅N", "X• + H₂ → X–H + H (X is the site's own atom), at the dangling bond that H176 leaves in a stack of Si₃N₄ on the polar faces of Al₀.₂₅Ga₀.₇₅N, and in stacks of the same bonding, by the channel's share of Al"], "model": "The clean cell has 292 atoms and is 11.5 × 11.5 Å in the plane. It repeats 12 Å of Al₀.₂₅Ga₀.₇₅N and 11 Å of amorphous Si₃N₄, with no vacuum. In the plane the Al₀.₂₅Ga₀.₇₅N has r²SCAN's lattice constant of GaN (a = 3.184 Å). About a quarter of each plane's cations are Al, at random, but its band edges are an ordered alloy's. The film is one small network of about 3.0 g/cm³, which stands in for the glass. 10% of its atoms are H, which its band edges and permittivity leave out. Interface 1 has ten Ga–N and three Al–N bonds to the film. Interface 2 has seven N–Si bonds to the film, with three threefold N atoms left unbonded to it. Both faces' bonding was chosen by counting electrons, to fill every bond and to offset the crystal's polarisation. In r²SCAN the highest filled level, which lies mostly on N in the film, is 0.5 eV over the channel's valence edge. The cell has one twofold N atom, five fourfold N atoms and one fivefold Si atom. The cell has the bonds of a model of Si₃N₄ on the polar faces of GaN. That is one of 48 networks that were annealed by switching bonds under a model of springs, with 21 H atoms on chosen sorts of site. The learned potential PET-MAD relaxed the lowest, and r²SCAN chose among eight for a low energy, a clean gap, a small field in the channel and a usual density. The cell was aged until 47 anneals and pushes with PET-MAD proposed nothing that r²SCAN put 0.01 eV lower. r²SCAN then relaxed its atoms and its period. A real interface has many local structures, and this is only one.", "method": "Plane-wave PAW DFT in our DFT code, with waves that fade out about a cutoff of 510 eV and end at 561, the one k-point (¼, ¼, ¼) and 0.01 eV of Gaussian smearing. A model of springs sketched routes for this step, with its possible partners and the sides from which they meet. PET-MAD and another learned potential followed those, and proposed 2 routes. The meta-GGA r²SCAN took a single point at each one's top, and relaxed the ends of each, with all atoms free in a fixed lattice. It ran a climbing-image nudged elastic band of five inner images on 1 of them. The screened hybrid HSE06 then relaxed that route's ends and band again. The values in the double range-separated hybrid HISS and the long-range corrected hybrid LC-ωPBE are single points on HSE06's structures. The values in r²SCAN+rVV10 and the GGA RPBE are single points on r²SCAN's structures. The periodic images of each stage's fitted dipole are removed by this study's own model of layered dielectrics. Every functional's start, top and end were solved with a search for lower electronic states. This is one step at one site of one model, and another mechanism can be lower. The energies have no vibrations, tunnelling or temperature.", "known_errors": "Against 10 measured activation energies of H₂'s reaction with dangling bonds and of the H's loss, with zero-point terms, HSE06 was 0.35 eV off on average (16% of their size). That missed our marks, but beat predicting no change between like cases. The others' mean misses were: HISS 0.36 eV (17%), r²SCAN 0.39 eV (18%). At the Si and Ge of a channel, its barriers counted from H₂ in the gas were on average 0.33 eV too low (21%), and its energies to free an H atom 0.48 eV too high (18%). Some of the measured barriers count from H₂ dissolved in the oxide, which could move that first error by 0.1 eV (6%) either way. Those are all in Si, SiGe, SiC or SiO₂, and no other material's, passivant's or step's energy was checked. In 162 cases drawn at random, a wider search from another seed found a top over 0.1 eV lower in r²SCAN for 11, by up to 1.05 eV (65% of its barrier). In 124 cases, VASP's r²SCAN barrier on the same structures differed by 0.01 eV on average (0.9%). A site alone was relaxed once from the clean stack's structure, with no search for lower forms. ", "notes": ["In HSE06 the H that is given off ends bonded to N173, and not as a free atom.", "In r²SCAN the program warned that an end may lie above its minimum, which would make the barrier from it too low.", "The two paths differ in whether N173–H294 changes, so some of the functionals' spread may come from that.", "HSE06's end relaxed to another structure than r²SCAN's, with an atom over 0.7 Å away, so their reaction energies and the barriers from there can't be compared.", "In HSE06, HISS and LC-ωPBE the end has spin or a change of bonds elsewhere in the stack. Its energy then depends on this thin cell, so no barrier or reaction energy uses it."], "conventions": "The reaction energy is the end's less the start's. Each is this route's own local minimum, with the reactants or the products side by side, and their lowest form can lie well under it. Atoms keep their numbers in the clean stack, but for added ones and the site's own H, which follow those, and z runs across the layers. Each near atom is given in one periodic image, so a bond may cross the cell's edge. An IAO charge is an atom's charge in our DFT code's intrinsic atomic orbitals.", "bonds_in_HSE06": {"broken": ["H293–H294"], "formed": ["N173–H294", "N175–H293"]}, "barrier_eV": {"HSE06": 0.95, "HISS": 1.04, "LC-ωPBE": 1.03, "r²SCAN": 0.92, "r²SCAN+rVV10": 0.92, "RPBE": 0.88}, "reverse_barrier_eV": {"r²SCAN": 0.83, "r²SCAN+rVV10": 0.84, "RPBE": 0.74}, "reaction_energy_eV": {"r²SCAN": 0.09, "r²SCAN+rVV10": 0.08, "RPBE": 0.14}, "eV over the neutral dangling bond alone and H₂ in the gas": {"start": {"HSE06": 0.39, "HISS": 0.31, "LC-ωPBE": 0.35, "r²SCAN": 0.34, "r²SCAN+rVV10": 0.23, "RPBE": 0.77}, "top": {"HSE06": 1.34, "HISS": 1.35, "LC-ωPBE": 1.38, "r²SCAN": 1.26, "r²SCAN+rVV10": 1.15, "RPBE": 1.65}, "end": {"r²SCAN": 0.43, "r²SCAN+rVV10": 0.31, "RPBE": 0.9}}, "eV over the neutral passivated site alone and a free H atom": {"start": {"HSE06": 0.06, "HISS": 0.08, "LC-ωPBE": 0.18, "r²SCAN": -0.23, "r²SCAN+rVV10": -0.3, "RPBE": 0.03}, "top": {"HSE06": 1.01, "HISS": 1.12, "LC-ωPBE": 1.21, "r²SCAN": 0.69, "r²SCAN+rVV10": 0.62, "RPBE": 0.92}, "end": {"r²SCAN": -0.14, "r²SCAN+rVV10": -0.22, "RPBE": 0.17}}, "reaction_energy_between_the_separated_parts_eV": {"HSE06": 0.34, "HISS": 0.23, "LC-ωPBE": 0.16, "r²SCAN": 0.57, "r²SCAN+rVV10": 0.53, "RPBE": 0.73}, "agreement_of_the_functionals": "The hybrids' path and the others' join different structures, so their values can't be compared.", "paths": {"HSE06": {"distance_along_it_angstrom": [0.0, 1.04, 2.81, 3.76, 5.04, 5.77, 6.83], "uncorrected_energy_eV": [0.0, 0.1, 0.95, 0.21, 0.0, -1.37, -1.65], "lengths_angstrom": {"N173–H294": [4.45, 3.99, 2.99, 2.85, 1.7, 1.02, 1.01], "N175–H293": [3.07, 2.41, 1.31, 1.02, 1.02, 1.02, 1.02], "H293–H294": [0.75, 0.75, 0.89, 1.79, 2.59, 2.85, 3.41]}}, "r²SCAN": {"distance_along_it_angstrom": [0.0, 1.0, 1.91, 2.75, 3.68, 4.74, 5.44], "uncorrected_energy_eV": [0.0, 0.1, 0.28, 0.92, 0.28, 0.21, 0.09], "lengths_angstrom": {"N175–H293": [3.07, 2.43, 2.01, 1.3, 1.02, 1.02, 1.02], "H293–H294": [0.75, 0.75, 0.74, 0.91, 1.84, 2.07, 2.67]}}}, "hydrogen's_vibrations_in_r²SCAN": {"moving_atoms_with_all_others_held": ["H293", "H294"], "harmonic_modes_per_cm": {"start": [315, 380, 631, 700, 821, 4146], "top": ["1511i", 207, 628, 912, 1239, 1757], "end": [417, 574, 801, 810, 1247, 3242], "H₂ in the gas": [4437]}, "zero_point_energy_to_add_eV": {"barrier": {"H": -0.139, "D": -0.099}, "top_over_H₂_in_the_gas": {"H": 0.02, "D": 0.01}, "reverse_barrier": {"H": -0.146, "D": -0.103}, "reaction_energy": {"H": 0.006, "D": 0.004}}}, "rates": {"about": "Estimates as (kT/h) exp(−barrier/kT), with any zero-point term above, and with no entropy or tunnelling. They are for atoms that already lie as at that end, so the supply of a reactant isn't in them. A barrier under 0.15 eV has none, nor has a path with no top between its ends, or an end that is held or that lies over a dip. The isotope ratio is from the harmonic partition functions of the modes above. An error of 0.1 eV is a factor of 18 at 125 °C, and of 6 at 400 °C.", "forward at 125 °C": {"log10_per_second": {"HSE06": 2.7, "HISS": 1.5, "LC-ωPBE": 1.6, "r²SCAN": 3.0, "r²SCAN+rVV10": 3.0, "RPBE": 3.5}, "rate_over_that_with_D_for_every_moving_H": 4.1}, "forward at 400 °C": {"log10_per_second": {"HSE06": 7.1, "HISS": 6.4, "LC-ωPBE": 6.5, "r²SCAN": 7.3, "r²SCAN+rVV10": 7.3, "RPBE": 7.6}, "rate_over_that_with_D_for_every_moving_H": 2.6}, "reverse at 125 °C": {"log10_per_second": {"r²SCAN": 4.3, "r²SCAN+rVV10": 4.1, "RPBE": 5.4}, "rate_over_that_with_D_for_every_moving_H": 3.5}, "reverse at 400 °C": {"log10_per_second": {"r²SCAN": 8.0, "r²SCAN+rVV10": 8.0, "RPBE": 8.7}, "rate_over_that_with_D_for_every_moving_H": 2.3}}, "electrons_in_HSE06": {"gap of Al₀.₂₅Ga₀.₇₅N, eV": 3.72, "start": {"iao_charges": {"H293": -0.04, "H294": 0.04, "N175": -0.84}, "hirshfeld_spins": {"N175": 0.62, "N260": 0.18}, "localised orbitals over the valence edge of Al₀.₂₅Ga₀.₇₅N": [{"eV": 3.06, "spin": "down", "filling": 0.0, "largest_shares": {"N175": 0.56, "N260": 0.17}}]}, "top": {"iao_charges": {"H293": 0.13, "H294": -0.04, "N175": -0.85}, "hirshfeld_spins": {"N175": 0.45, "H294": 0.23}, "localised orbitals over the valence edge of Al₀.₂₅Ga₀.₇₅N": [{"eV": 2.59, "spin": "down", "filling": 0.0, "largest_shares": {"N175": 0.36, "H294": 0.26, "H293": 0.08, "N288": 0.06}}]}, "end": {"iao_charges": {"H293": 0.29, "H294": 0.28, "N175": -0.99}, "hirshfeld_spins": {"Si221": 0.44, "N9": 0.11, "N251": 0.1}}}, "ends_in_HSE06": {"start": [{"atom": "H293", "bonds_angstrom": {"H294": 0.755}}, {"atom": "H294", "bonds_angstrom": {"H293": 0.755}}, {"atom": "N175", "bonds_angstrom": {"Si209": 1.786, "Si224": 1.806}, "bond_angles_degrees": [146.4]}], "end": [{"atom": "H293", "bonds_angstrom": {"N175": 1.019}}, {"atom": "H294", "bonds_angstrom": {"N173": 1.011}}, {"atom": "N175", "bonds_angstrom": {"H293": 1.019, "Si209": 1.795, "Si224": 1.859}, "bond_angles_degrees": [105.3, 108.1, 137.6]}]}, "near_atoms_in_HSE06_angstrom": {"start": {"H294": [0.99, 1.69, 0.58], "H293": [0.8, 1.08, 0.19], "H162": [-0.96, 0.51, 1.26], "N175": [0.89, -1.7, -1.13], "N171": [0.28, 0.99, -2.07], "H172": [-0.08, 1.77, -1.52], "H164": [2.18, -0.24, 1.27], "N15": [-0.93, 0.53, 2.28], "Si209": [0.09, -2.71, 0.1], "N260": [-1.19, -1.19, -2.14], "N173": [-2.97, -0.2, -0.19], "Si216": [2.01, 1.11, -1.97], "Si230": [-2.47, -1.57, -1.03], "Si207": [-1.06, 0.34, -2.9], "N6": [2.12, -0.26, 2.29], "Al22": [0.83, 1.03, 2.87], "Ga29": [-1.35, -1.3, 2.76], "Si224": [1.88, -1.68, -2.64], "N256": [3.44, 0.93, -0.86], "N1": [1.19, 2.74, 2.44], "H174": [-3.24, -1.62, 1.33], "Si233": [-0.58, -2.47, -3.12], "Si204": [-3.92, 1.15, -0.6], "N254": [1.06, -4.12, -0.16], "N13": [-3.18, -1.78, 2.34], "H161": [-4.19, 1.16, 1.44], "N245": [0.9, -2.23, -3.96], "N288": [2.87, -3.05, -2.22], "Si190": [1.42, -4.26, -1.87]}, "top, those over 0.1 Å from the start": {"H294": [0.0, 0.0, 0.0], "H293": [0.51, -0.57, -0.45], "N175": [1.08, -1.65, -0.93]}, "end, those over 0.1 Å from the start": {"H294": [-2.46, -0.07, 0.62], "H293": [0.45, -0.73, -1.02], "H162": [-0.82, 0.66, 1.27], "N175": [0.99, -1.59, -0.98], "N171": [0.27, 0.97, -1.93], "N260": [-1.27, -1.15, -2.22], "Si230": [-2.46, -1.65, -1.11], "H174": [-3.28, -1.8, 1.33], "Si204": [-3.97, 1.25, -0.62]}}, "run_times": ["r²SCAN relaxation in our DFT code (292 atoms): 58 s on 16 vCPUs (AMD EPYC).", "r²SCAN single point with a search for lower states in our DFT code, 5 runs (291 to 293 atoms): 137 to 247 s each on 16 vCPUs (AMD EPYC, Intel Xeon).", "sketches of the reaction's routes from a model of springs: 3 s on 2 vCPUs (AMD EPYC).", "searches for saddles and their ends with a learned potential, and not DFT (293 atoms): 114 s on one shared H100.", "r²SCAN single point in our DFT code, 2 runs (293 atoms): 78 to 142 s each on 16 vCPUs (AMD EPYC, Intel Xeon).", "r²SCAN relaxation of a reaction's end in our DFT code, 5 runs (291 to 293 atoms): 195 to 356 s each on 16 vCPUs (AMD EPYC, Intel Xeon).", "search of the reaction's routes with the learned potential PET-MAD (293 atoms): 1,130 s on 16 vCPUs (Intel Xeon).", "r²SCAN elastic band in our DFT code (293 atoms): 3,374 s on 32 vCPUs (Intel Xeon).", "HSE06 relaxation in our DFT code (292 atoms): 342 s on 16 vCPUs (AMD EPYC).", "HSE06 single point with a search for lower states in our DFT code (292 atoms): 37 s on one H200.", "HSE06 relaxation of a reaction's end in our DFT code (293 atoms): 22 s on one H200.", "HSE06 relaxation of a reaction's end in our DFT code (293 atoms): 2,549 s on 32 vCPUs (Intel Xeon).", "HSE06 elastic band in our DFT code (293 atoms): 335 s on one H100.", "HSE06 single point with a search for lower states in our DFT code, 4 runs (291 to 293 atoms): 38 to 50 s each on one H100.", "HSE06 relaxation of a reaction's end in our DFT code (291 atoms): 31 s on one H100.", "HISS single point with a search for lower states in our DFT code, 4 runs (291 to 293 atoms): 56 to 65 s each on one H100.", "HISS single point with a search for lower states in our DFT code (292 atoms): 59 s on one H200.", "RPBE single point with a search for lower states in our DFT code, 5 runs (291 to 293 atoms): 109 to 418 s each on 16 vCPUs (AMD EPYC, Intel Xeon).", "r²SCAN+rVV10 single point with a search for lower states in our DFT code, 5 runs (291 to 293 atoms): 167 to 253 s each on 16 vCPUs (AMD EPYC, Intel Xeon).", "LC-ωPBE single point with a search for lower states in our DFT code, 4 runs (291 to 293 atoms): 88 to 108 s each on one H100.", "LC-ωPBE single point with a search for lower states in our DFT code (292 atoms): 80 s on one H200.", "r²SCAN displacements of hydrogen in our DFT code, 3 runs (293 atoms): 515 to 736 s each on 16 vCPUs (AMD EPYC, Intel Xeon)."]}